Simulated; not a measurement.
{"material": "amorphous Ga₀.₈Ti₀.₂O₁.₆ on 4H-SiC", "family": "amorphous insulators on GaN and silicon carbide", "design": {"channel": "4H-SiC", "host": "Ga", "guest": "Ti", "share": 0.2, "nitrogen": 0}, "what": "band alignment of amorphous Ga₀.₈Ti₀.₂O₁.₆ on 4H-SiC(0001)", "method": "The line-up is the mean of 10 stacks in r²SCAN, and the insulator's edges are the median of 6 vibrating cells in dielectric-dependent PBE0. All were quenched with the learned potential PET-MAD. The channel's edges are HSE06's, with spin–orbit coupling. The code is our DFT code, but for the channel's lattice and spin–orbit shift and the permittivity, which are VASP's. The interfaces are abrupt, with no interlayer. A stack has a gap if r²SCAN gives it over 0.3 eV at its one k-point. The others are averaged in, and the barriers are unsound if they are the majority. The optical permittivity is from r²SCAN in VASP.", "check_against_measurements": {"summary": "Barriers for holes were compared with 18 photoemission values from three groups, mostly of simple oxides on GaN. A change of insulator within one group's values was 0.63 eV off, against 1.03 eV for predicting no change, but among the metal oxides alone it was hardly better than predicting no change. Barriers for electrons failed the same check (1.6 eV off, no better than no change), and oxynitrides, the interface's own dipole and the other properties are unchecked.", "properties": {"barrier for holes": {"bar": "missed, with an error in a change of 0.63 eV, where 0.5 was allowed and predicting no change gives 1.03", "least_change_taken_as_resolved": "0.65 eV"}}, "failed": {"barrier for electrons": "an error in a change of 1.63 eV, against a bar of 0.50 and 1.60 for predicting no change"}}, "known_limit": "Against 12 measured cases on GaN and SiC, ten of this method's conduction edges were within about 0.8 eV, as often high as low. MgO's was about 3 eV too low, and that of an oxide of Al and Ti 1.5 eV too high. So a change in the barrier for electrons between insulators was no better than predicting none.", "caveats": ["By our own rule, a cell is partly crystallised if its cations' strongest Bragg peak is over half a perfect crystal's. Glassy ones have 0.15 to 0.4 of it, and some lie between.", "The hybrid's gaps of these glasses can miss those of real films by about 2 eV either way. Silica's is 9.9 eV against a measured 8.9 (Afanas'ev and Stesmans, 2000), and MgO's barriers on GaN are 2.3 eV for holes and 0.1 for electrons, against a measured 1.2 and 2.8 (Supardan and colleagues, 2019)."], "percent_of_stacks_with_a_gap": 100.0, "channel_gap_ev": 3.137, "values": {"electron_barrier_ev": -0.398, "hole_barrier_ev": 2.274, "insulator_gap_ev": 5.013, "density_g_cm3": 4.641, "optical_permittivity": 3.67}, "standard_errors_of_sampling": {"electron_barrier_ev": 0.074, "hole_barrier_ev": 0.074, "insulator_gap_ev": 0.08, "density_g_cm3": 0.038, "optical_permittivity": 0.036}, "partly_crystallised_but_counted_with_the_rest": {"stacks": "0 of 10", "cells_of_the_glass": "0 of 6"}, "definitions": "The barrier for holes is the channel's valence edge less the insulator's, and that for electrons is the insulator's conduction edge less the channel's. By our own rule, the glass's valence edge passes over one filled level for every 20 anions, which in oxides usually puts it 0.2 to 0.7 eV under the highest, and with nitrogen can put it further. Its conduction edge passes over up to as many empty levels that are spread over fewer than ten atoms.", "run_times": ["r²SCAN and HSE06 on the channel's crystal in our DFT code (8 atoms): 8 s on 16 vCPUs (Intel Xeon).", "melt, quench and vibrations of the glass with PET-MAD, 6 runs (117 atoms): 940 to 2,335 s each on 4 vCPUs (AMD EPYC, Intel Xeon).", "r²SCAN relaxation of the glass in our DFT code, 6 runs (117 atoms): 275 to 607 s each on 16 vCPUs (Intel Xeon).", "levels of the glass in our DFT code, once with HSE06 and twice with dielectric-dependent PBE0, 6 runs (117 atoms): 354 to 518 s each on 16 vCPUs (AMD EPYC, Intel Xeon).", "melt and quench of the insulator on the channel with PET-MAD, 10 runs (284 atoms): 1,188 to 1,996 s each on 16 vCPUs (AMD EPYC).", "r²SCAN relaxation of the stack in our DFT code, 10 runs (380 atoms): 210 to 514 s each on 16 vCPUs (Intel Xeon)."]}